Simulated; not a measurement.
{"formula": "NaF", "space_group": "Fm-3m", "property": "the optical frequencies, with the atoms that move in each", "method": {"name": "lattice dynamics at Γ, starting from the crystal as relaxed in HSEsol", "program": "our DFT code", "run_in": "HSEsol", "as_run": ["Our DFT code calculated the vibrations at Γ by perturbation theory in HSEsol, for the relaxed crystal."], "in_general": "The harmonic frequencies at the zone centre of the primitive cell are calculated in the ground state's own method and magnetic order, for a metal or an insulator. They leave out the longitudinal shift, anharmonicity and the rest of the zone, so they can't show that a crystal is stable. Against 15 or more crystals' measurements, r²SCAN's and HSE06's highest frequency was typically 2 or 3% off, more if soft. Our DFT code gives the force constants, or VASP the forces on displaced atoms, from which our own scripts take them. The scripts impose the crystal's symmetry and the acoustic sum rule, and find the modes."}, "notes": ["Our DFT code calculated the vibrations at Γ by perturbation theory in HSEsol, for the relaxed crystal."], "values": {"lowest_optical_vibration_at_Γ_in_cm⁻¹": 251, "highest_vibration_at_Γ_without_the_longitudinal_shift_in_cm⁻¹": 251}, "structure": {"cell": {"a": 4.583}, "sites": [["Na", "4a", 0, 0, 0], ["F", "4b", 0.5, 0.5, 0.5]], "relaxed_in": "HSEsol", "starting_structure": "a measured one from the Crystallography Open Database"}, "notes_on_the_results": {"notes": ["Optical vibrations at Γ in cm⁻¹: 251 (×3). Its kinetic energy is 55% F and 45% Na. In a polar crystal these are the transverse frequencies.", "Each element's frequency in cm⁻¹, if one of its atoms moved in every primitive cell, all in step, with the other atoms held, as a root mean square over sites and directions: Na 169 and F 186. That leaves out the forces between an atom and its own copies, the nearest 3.2 Å away, so an atom that moved alone could be far faster. The root mean square of all the frequencies at Γ, with the three acoustic ones as zero, is 177 cm⁻¹."]}, "run_times": {"this_calculation": ["Our DFT code, HSEsol DFPT Γ-point phonons with their ground state (2 atoms, 7×7×7 k-mesh): 11 s on 16 vCPUs (Intel Xeon)."]}}